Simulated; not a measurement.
{"formula": "NiPdPtGa", "space_group": "F-43m", "property": "orbital make-up of the electronic states", "method": {"name": "r²SCAN, with Löwdin's projections of the states", "program": "our DFT code", "known_error": "In our tests on 61 crystals, our DFT code and VASP agreed within 0.05 eV on a centre and 1 point on a share nine times in ten, but another choice of orbitals often changes a share by 10 to 60% of itself, and typically moves a centre by 0.1 eV, or by 0.3 for an early metal's d and 0.7 for a metal's p."}, "notes": ["Our DFT code projects the states on free atoms' orbitals, made orthogonal by Löwdin's method, and our own script averages over energy, so counts and shares are approximate.", "A shell's centre is the mean energy of the middle 80% of its filled states, over all its element's atoms, and its marks are the means around their 10% and 90% points. Its count includes its share of the bonds, so a formally empty shell has one too.", "Energies are from the Fermi level, and states are counted down to −12 eV, or −17 for Ga 4s and Ga 4p. A shell may have gaps between its marks, so its centre is a mean and needn't be a level. Weight in a distant band can pull a mark far out, and the centre too.", "Densities of states are of both spins, and are converged to about 5%, except beside narrow peaks and in dips. Those at the Fermi level are averaged over about 0.1 eV, so beside a steep edge they take in its tail.", "The rest of the states lies in shells that aren't named, such as most elements' outer s, or in no orbital, as between the atoms. Most metals' empty p shells aren't projected on, so their neighbours' counts and shares take in part of that weight.", "These states are calculated without spin–orbit coupling, which would split Pt 5d."], "caution": "The crystal's structure or ground state is in some doubt; see the notes after the results.", "values": {"filled_shells": {"Ni 3d": {"electrons_per_atom": 8.9, "centre_eV": -1.37, "lower_mark_eV": -3.8, "upper_mark_eV": -0.4}, "Pd 4d": {"electrons_per_atom": 9.3, "centre_eV": -3.47, "lower_mark_eV": -5.5, "upper_mark_eV": -1.3}, "Pt 5d": {"electrons_per_atom": 9.0, "centre_eV": -3.78, "lower_mark_eV": -5.7, "upper_mark_eV": -1.3}, "Ga 4s": {"electrons_per_atom": 1.2, "centre_eV": -7.67, "lower_mark_eV": -9.6, "upper_mark_eV": -2.4}, "Ga 4p": {"electrons_per_atom": 2.3, "centre_eV": -4.48, "lower_mark_eV": -7.0, "upper_mark_eV": -1.2}}, "states_at_the_fermi_level_per_eV_per_atom": 0.6, "mean_states_per_eV_per_atom_in_ranges_from_the_fermi_level": {"−1.5 to 0 eV": 1.51, "−0.3 to 0 eV": 0.72, "0 to 0.3 eV": 0.57, "0 to 1.5 eV": 0.4}, "shares_at_the_fermi_level_percent": {"Ni 3d": 49, "Pt 5d": 17, "Pd 4d": 13, "Ga 4p": 12, "Ga 4s": 1, "the rest": 8}, "states_at_the_fermi_level_per_eV_per_atom_of_its_element": {"Ni 3d": 1.17, "Pd 4d": 0.32, "Pt 5d": 0.4, "Ga 4s": 0.03, "Ga 4p": 0.29}}, "structure": {"cell": {"a": 6.015}, "sites": [["Ni", "4a", 0, 0, 0], ["Pd", "4c", 0.25, 0.25, 0.25], ["Pt", "4d", 0.75, 0.75, 0.75], ["Ga", "4b", 0.5, 0.5, 0.5]], "relaxed_in": "r²SCAN", "starting_structure": "a calculated one from the Alexandria database"}, "ground_state": {"method": "r²SCAN", "program": "our DFT code", "energy_above_hull_meV_per_atom": 69, "magnetic_order": "antiferromagnetic"}, "notes_on_the_results": {"notes": ["Within 1.5 eV of the Fermi level the density of states, per eV and atom and averaged over about 0.1 eV, is highest (2.87) at −1.05 eV. It stays above half of that from −1.28 to −0.63 eV. Within 1.5 eV of the Fermi level it is lowest (0.18) at the lower end of that range.", "The remaining notes are on the crystal's structure and ground state.", "DFT often gives a metal weak moments that the real one lacks, so this one's may not be real."]}, "run_times": {"this_property": ["Our DFT code, r²SCAN single point with density of states (8 atoms, 10×10×10 k-mesh, 18×18×18 k-mesh for the density of states, spin-polarised): 92 s on 16 vCPUs (Intel Xeon)."]}}